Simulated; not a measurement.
{"formula": "PtSiSb", "space_group": "Pbca", "property": "point defect", "of": {"defect": "Te on Sb's site"}, "method": {"name": "HSE06 supercell at one k-point, with the atoms held where r²SCAN left them after a search in PBEsol, and corrected for its size", "program": "VASP 6.6.1, with our DFT code for the band gap and the permittivities, and pydefect 0.10.1 for the correction", "known_error": "Twenty donors' levels were 0.13 eV from measured ones on average, but the eight deeper than 0.1 eV were 0.3 off and the worst 1.2."}, "notes": ["Only the nearest neighbours are listed, so longer bonds may be left out.", "A shallow level's depth isn't the hybrid's own, since the model takes its mass and permittivity from the study in r²SCAN."], "caution": "Some of these results are doubtful; see the notes after them.", "values": {"host_band_gap_eV": 0.38, "stable_charges": [1, 0], "transition_levels": [{"charges": "+1/0", "above_valence_band_eV": 0.38, "below_conduction_band_eV": 0.0, "kind": "shallow donor"}]}, "structure": {"cell": {"a": 6.358, "b": 6.375, "c": 11.552}, "sites": [["Pt", "8c", 0.0114, 0.1188, 0.1064], ["Si", "8c", 0.1449, 0.7344, 0.5739], ["Sb", "8c", 0.1161, 0.0066, 0.3271]], "relaxed_in": "r²SCAN", "starting_structure": "a measured one from the Crystallography Open Database"}, "ground_state": {"method": "r²SCAN", "program": "our DFT code", "energy_above_hull_meV_per_atom": 0, "magnetic_order": "none"}, "notes_on_the_results": {"notes": ["Charges from +1 to −1 were calculated, in a supercell of 96 atoms whose images lie 12.8 Å apart. There, at one mean-value k-point, away from Γ, VASP relaxed ten defect structures with PBEsol, and then, with r²SCAN, the best at each charge that the defect held. A relaxation stops, often at its first step in the second functional, once it is predicted to gain under 4 meV more in the first or 8 meV in the second, and that gain is counted. One that runs out of steps may have up to 50 meV left. The size correction (after Kumagai and Oba) uses a static permittivity of 27 to 30 by axis, from our DFT code's perturbation theory with r²SCAN. That functional gives this crystal a direct gap of only 0.39 eV, so the permittivity is a rough one, from a coarse k-mesh that avoids the points of high symmetry.", "VASP then ran HSE06 on two of the defect's structures and on the perfect cell, with the atoms held. Those are the states that were stable in r²SCAN or might become so, and the hybrid hasn't tested any other charge. The valence-band top is the perfect cell's highest level, moved by r²SCAN's step from its k-point to the true top, and the gap of 0.4 eV is HSE06's by our DFT code. These values leave out spin–orbit coupling, which widens the ground state's gap by 0.02 eV.", "As the Fermi level rises through the gap, the defect's charge goes from +1 to 0. (+1/0) is shallow: no deeper state of its electron was found, and a hydrogen-like model with a calculated band mass of 0.51 free-electron masses binds it by under 0.01 eV. No negative state was found to be stable in the gap.", "Counting from the valence-band top, the study from r²SCAN's energies, in the same gap, has (+1/0) shallow, under 0.01 eV from the conduction-band bottom by a hydrogen-like model.", "At a charge of +1, it has 1 Si at 2.65 Å and 3 Pt at 2.70 to 2.74 Å, where Sb had 1 Si at 2.61 Å and 3 Pt at 2.72 Å.", "In HSE06 some of the charge is in a band at a charge of 0, so that state is left out.", "This method can miss carriers that trap themselves on low-spin Co in its oxides, so it may miss one on Pt here, and a shallow level may in truth be deep. At a charge of −1 the extra electrons spread widely from each of the search's usual starting structures that settled in PBEsol, whose conduction band lies too low. So four distorted starting structures were relaxed again at a k-point where that band lies 0.26 eV higher. None gave a settled structure with those electrons localised in the gap. A DX centre isn't ruled out.", "These further numbers aren't settled. A state at a charge of 0 isn't counted, since some of the charge is in a band. If it is counted, then by HSE06's own states, at +1 and 0, (+1/0) lies 0.11 eV inside the conduction band. The energy of so spread an electron depends on the cell. At its one k-point, the perfect crystal's lowest empty level lies 0.30 eV above the conduction-band bottom, and the electron gains up to 0.07 eV by exchange with itself.", "The remaining notes are on the crystal's structure and ground state.", "The ground state's band edges weren't searched for again with spin–orbit coupling, so its gap with that may be too wide.", "Without spin–orbit coupling, a narrow gap in r²SCAN of a compound of Sb, Te, Hg or Tl can be too wide as well as too narrow."]}, "run_times": {"this_property": ["Our DFT code, r²SCAN single point (24 atoms, 18 k-points): 10 s on 4 vCPUs (AMD EPYC).", "Our DFT code, HSE06 single point with band energies, 3 runs (24 atoms, 54 k-points): from 5.7 min (bands at 14 k-points) to 9.5 min (bands at 15 k-points) on 32 vCPUs (AMD EPYC), summing to 22 min.", "Our DFT code, r²SCAN single point with band energies (24 atoms, 75 k-points, bands at 4 k-points): 38 s on 4 vCPUs (AMD EPYC).", "Our DFT code, r²SCAN DFPT permittivity and Born charges with their ground state (24 atoms, 18 k-points): 25 min on 4 vCPUs (AMD EPYC).", "Our DFT code, r²SCAN DFPT Γ-point phonons with their ground state (24 atoms, 18 k-points): 31 min on 16 vCPUs (AMD EPYC).", "pydefect, finite-size charge corrections, 10 runs: 2 s each on 4 vCPUs, summing to 20 s.", "Its runs, timed or not, include those on the perfect crystal, and the semilocal search for the defect's structures."]}}